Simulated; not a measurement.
{"formula": "C8H19N2O2PS2", "space_group": "P-1", "property": "refractive index and optical absorption", "method": {"name": "r²SCAN+rVV10 by independent particles, moved to HSE06's gap, without excitons, local fields, phonons or spin–orbit coupling", "program": "dft", "known_error": "In our tests on three crystals of molecules or rare-gas atoms the refractive index was 6 to 9% too high, partly because their relaxed cells are denser than the measured ones."}, "notes": ["Local fields, which are strong in a molecule or a molecular ion, would lower the index most along its bonds, and can halve the birefringence, though they hardly changed a carbonate's.", "The onsets rest on HSE06's gap, which is too narrow in such crystals, and leave out excitons, which lower a real edge and so take back much of that error, or reverse it. In our two tests, that gap lay 0.3 and 0.4 eV above the measured edge of absorption.", "Coordinates of k are in the reciprocal axes of the conventional cell.", "The remaining notes are on the crystal's structure and ground state.", "In a crystal of molecules, the gap in r²SCAN+rVV10 was typically 35 to 45% narrower than by G₀W₀ in our tests."], "structure": {"cell": {"a": 7.188, "b": 9.75, "c": 9.916, "alpha": 80.1, "beta": 77.78, "gamma": 70.95}, "sites": [["C", "2i", 0.0487, 0.4774, 0.1944], ["C", "2i", 0.142, -0.0031, 0.3304], ["C", "2i", 0.1363, 0.8469, 0.3158], ["C", "2i", 0.1539, 0.45, 0.7265], ["C", "2i", 0.2066, 0.5384, 0.5918], ["C", "2i", 0.3406, 0.7366, 0.2953], ["C", "2i", 0.3875, 0.6891, 0.9118], ["C", "2i", 0.3874, 0.8955, 0.7311], ["H", "2i", -0.0064, 0.0766, 0.3373], ["H", "2i", 0.0394, 0.8092, 0.405], ["H", "2i", 0.0514, 0.3715, 0.1703], ["H", "2i", 0.0816, 0.5425, 0.0964], ["H", "2i", 0.0874, 0.5681, 0.5299], ["H", "2i", 0.1646, 0.4579, 0.2571], ["H", "2i", 0.2011, -0.0082, 0.4247], ["H", "2i", 0.2263, 0.6384, 0.6137], ["H", "2i", 0.2403, 0.0339, 0.2425], ["H", "2i", 0.2687, 0.4244, 0.7916], ["H", "2i", 0.2532, 0.9136, 0.9317], ["H", "2i", 0.2993, 0.6769, 1.0142], ["H", "2i", 0.3317, 0.6286, 0.2874], ["H", "2i", 0.345, 0.4777, 0.5312], ["H", "2i", 0.3809, 0.0812, 0.599], ["H", "2i", 0.36, 0.6247, 0.8427], ["H", "2i", 0.414, 0.7293, 0.3832], ["H", "2i", 0.4306, 0.7721, 0.2007], ["H", "2i", 0.4538, 0.35, 0.0804], ["P", "2i", 0.1589, 0.17, 0.7961], ["O", "2i", 0.0509, 0.8552, 0.1899], ["O", "2i", 0.159, 0.3091, 0.688], ["N", "2i", 0.3217, 0.0439, 0.6971], ["N", "2i", 0.3274, 0.8425, 0.8602], ["S", "2i", 0.2187, 0.1658, 0.9771], ["S", "2i", 0.4631, 0.2128, 0.3894]], "relaxed_in": "r²SCAN+rVV10", "starting_structure": "a measured one from the Crystallography Open Database"}, "values": {"refractive_index_at_long_wavelengths": 1.68, "electronic_permittivity": 2.83, "refractive_index_at_589_nm": 1.71, "refractive_index_at_589_nm_by_polarisation": {"at 6° from a": 1.63, "at 35° from b": 1.71, "at 24° from c": 1.79}, "birefringence_at_long_wavelengths": 0.138, "birefringence_at_589_nm": 0.157, "abbe_number": 36, "onset_of_direct_absorption_at_1_per_μm_eV": 5.0, "onset_above_band_gap_eV": 0.07, "onset_of_direct_absorption_at_10_per_μm_eV": 5.07, "direct_absorption_at_589_nm_per_μm": 0, "efficiency_of_an_ideal_solar_cell_0.5_μm_thick_by_direct_absorption_percent": 0.0}, "ground_state": {"method": "r²SCAN+rVV10", "program": "dft", "energy_above_hull_meV_per_atom": 116, "magnetic_order": "none"}, "notes_on_the_results": {"notes": ["Every transition is moved up by 0.88 eV, which makes the least direct gap 4.95 eV, as in HSE06. The band gap in HSE06 is 4.92 eV, and without phonons nothing is absorbed between the two.", "The transition across r²SCAN+rVV10's least direct gap, at a point near k = (0.32, 0.16, 0.35), is weak: its Kane energy 2|p|²/m is 0.01 eV, as a mean over polarisations. The first transition at that point whose mean Kane energy is 1 eV or more lies 0.50 eV higher.", "Some polarisation reaches 1 per μm at 4.96 eV, and at 5.75 eV all of them do, a spread of 0.79 eV. The first polarisation lies at 36° from c and the last nearly perpendicular to the bc plane, 62° apart.", "Up to 12 eV, the mean ε₂, smoothed by 0.1 eV, has peaks of 2.7 at 5.4 eV, 1.6 at 6.5 eV and 1.8 at 7.3 eV.", "The remaining notes are on the crystal's structure and ground state.", "Its volume ends 6% smaller than in the measured structure from which it began. The calculation leaves out thermal and zero-point expansion."]}, "run_times": {"this_property": ["HSE06 single point with band energies (68 atoms, 12 k-points, bands at 8 k-points): 42 s on 32 vCPUs (Intel Xeon).", "r²SCAN+rVV10 single point with independent-particle optics (68 atoms, 36 k-points, 249 bands, k·p interpolation between the k-points): 80 s on 16 vCPUs (Intel Xeon).", "r²SCAN+rVV10 single point with independent-particle optics (68 atoms, 36 k-points, 1 k-point for the optics, 101 empty bands): 32 s on 16 vCPUs (AMD EPYC).", "Together these used 52 vCPU-minutes."]}}